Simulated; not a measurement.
{"formula": "CaCu3Co4O12", "space_group": "Im-3", "property": "shifts of the vibrations at Γ with pressure", "method": {"name": "harmonic modes at Γ, from force constants by displacements in r²SCAN+U, in cells with 2% less and more volume, with the shape and atoms relaxed, in the same magnetic order", "program": "The DFT code, with our own scripts for the modes and their slopes", "known_error": "In our only test on a metal, Sb, the slope was nearly twice the measured one, while in 14 insulators without moments, half of 62 measured slopes, all under 10 cm⁻¹ per GPa, were met within 0.4."}, "notes": ["A Grüneisen parameter is −d ln ν/d ln V, and a slope is that times the frequency over the bulk modulus, both at zero pressure and 0 K.", "In our tests on 20 non-magnetic metals in r²SCAN, 1.5 times the k-points along each axis changed the highest line's Grüneisen parameter by 3% or less in 18, and by 10 and 14% in the other two.", "The magnetic order lowers the symmetry, and so splits some lines. Their means are given.", "In our tests, two codes' Grüneisen parameters differed by up to 0.15 for lines above 170 cm⁻¹, and mostly by up to 0.4 for those from 90 to 150, and none under 90 was compared.", "The k-points can move a metal's low modes far: in our tests a denser mesh raised one by half in one metal, and made a large imaginary one real in another.", "The remaining notes are on the crystal's structure and ground state.", "r²SCAN binds monovalent Cu in oxides too weakly against divalent Cu and the metal, by about 0.1 eV for each Cu atom in our test against measurement. So it makes Cu₂O unstable against CuO and Cu, though the real one is stable.", "r²SCAN+U can choose the wrong magnetic order, or give one to a crystal that really has none."], "caution": "Some of these results are doubtful; see the notes after them.", "values": {"highest_mode_slope_cm-1_per_GPa": 4.4, "highest_mode_gruneisen_parameter": 1.35, "least_gruneisen_parameter_of_modes_from_50_cm-1": 0.38, "modes": [{"frequency_cm-1": 181, "symmetry": "Tu", "allowed_in": "infrared", "gruneisen_parameter": 1.03, "slope_cm-1_per_GPa": 0.9, "kinetic_energy_and_motion": "Cu 66%"}, {"frequency_cm-1": 195, "symmetry": "Tu", "allowed_in": "infrared", "gruneisen_parameter": 2.19, "slope_cm-1_per_GPa": 2.0, "kinetic_energy_and_motion": "Ca 54%, Cu 25%, Co 16%"}, {"frequency_cm-1": 206, "symmetry": "Tg", "allowed_in": "Raman", "gruneisen_parameter": 0.38, "slope_cm-1_per_GPa": 0.4, "kinetic_energy_and_motion": "O 100%"}, {"frequency_cm-1": 211, "symmetry": "Tu", "allowed_in": "infrared", "gruneisen_parameter": 0.92, "slope_cm-1_per_GPa": 0.9, "kinetic_energy_and_motion": "Cu 58%, O 27%"}, {"frequency_cm-1": 248, "symmetry": "Au", "allowed_in": "neither Raman nor infrared", "gruneisen_parameter": 0.71, "slope_cm-1_per_GPa": 0.8, "kinetic_energy_and_motion": "Co 84%, O 16%"}, {"frequency_cm-1": 252, "symmetry": "Eu", "allowed_in": "neither Raman nor infrared", "gruneisen_parameter": 1.12, "slope_cm-1_per_GPa": 1.3, "kinetic_energy_and_motion": "Co 87%"}, {"frequency_cm-1": 290, "symmetry": "Tu", "allowed_in": "infrared", "gruneisen_parameter": 1.26, "slope_cm-1_per_GPa": 1.7, "kinetic_energy_and_motion": "Co 50%, Cu 29%"}, {"frequency_cm-1": 325, "symmetry": "Tu", "allowed_in": "infrared", "gruneisen_parameter": 0.75, "slope_cm-1_per_GPa": 1.1, "kinetic_energy_and_motion": "O 66%, Co 24%"}, {"frequency_cm-1": 334, "symmetry": "Eg", "allowed_in": "Raman", "gruneisen_parameter": 0.65, "slope_cm-1_per_GPa": 1.0, "kinetic_energy_and_motion": "O 100%"}, {"frequency_cm-1": 347, "symmetry": "Tu", "allowed_in": "infrared", "gruneisen_parameter": 1.19, "slope_cm-1_per_GPa": 1.9, "kinetic_energy_and_motion": "O 55%, Co 38%"}, {"frequency_cm-1": 381, "symmetry": "Tu", "allowed_in": "infrared", "gruneisen_parameter": 1.48, "slope_cm-1_per_GPa": 2.6, "kinetic_energy_and_motion": "Co 58%, Cu 32%"}, {"frequency_cm-1": 414, "symmetry": "Tu", "allowed_in": "infrared", "gruneisen_parameter": 1.17, "slope_cm-1_per_GPa": 2.3, "kinetic_energy_and_motion": "Co 42%, O 34%, Cu 23%"}, {"frequency_cm-1": 447, "symmetry": "Ag", "allowed_in": "Raman", "gruneisen_parameter": 0.73, "slope_cm-1_per_GPa": 1.5, "kinetic_energy_and_motion": "O 100%"}, {"frequency_cm-1": 550, "symmetry": "Tg", "allowed_in": "Raman", "gruneisen_parameter": 2.32, "slope_cm-1_per_GPa": 6.0, "kinetic_energy_and_motion": "O 100%; stretches Co–O"}, {"frequency_cm-1": 564, "symmetry": "Tg", "allowed_in": "Raman", "gruneisen_parameter": 2.77, "slope_cm-1_per_GPa": 7.3, "kinetic_energy_and_motion": "O 100%; stretches Co–O"}, {"frequency_cm-1": 586, "symmetry": "Ag", "allowed_in": "Raman", "gruneisen_parameter": 1.27, "slope_cm-1_per_GPa": 3.5, "kinetic_energy_and_motion": "O 100%; stretches Cu–O"}, {"frequency_cm-1": 603, "symmetry": "Tg", "allowed_in": "Raman", "gruneisen_parameter": 2.11, "slope_cm-1_per_GPa": 6.0, "kinetic_energy_and_motion": "O 100%; stretches Co–O"}, {"frequency_cm-1": 610, "symmetry": "Au", "allowed_in": "neither Raman nor infrared", "gruneisen_parameter": 2.25, "slope_cm-1_per_GPa": 6.4, "kinetic_energy_and_motion": "O 84%, Co 16%; stretches Co–O"}, {"frequency_cm-1": 611, "symmetry": "Eu", "allowed_in": "neither Raman nor infrared", "gruneisen_parameter": 2.15, "slope_cm-1_per_GPa": 6.1, "kinetic_energy_and_motion": "O 87%; stretches Co–O"}, {"frequency_cm-1": 618, "symmetry": "Tu", "allowed_in": "infrared", "gruneisen_parameter": 2.01, "slope_cm-1_per_GPa": 5.8, "kinetic_energy_and_motion": "O 84%; stretches Co–O"}, {"frequency_cm-1": 644, "symmetry": "Eg", "allowed_in": "Raman", "gruneisen_parameter": 1.4, "slope_cm-1_per_GPa": 4.2, "kinetic_energy_and_motion": "O 100%; stretches Cu–O"}, {"frequency_cm-1": 691, "symmetry": "Tu", "allowed_in": "infrared", "gruneisen_parameter": 1.39, "slope_cm-1_per_GPa": 4.5, "kinetic_energy_and_motion": "O 82%; stretches Cu–O"}, {"frequency_cm-1": 700, "symmetry": "Tu", "allowed_in": "infrared", "gruneisen_parameter": 1.35, "slope_cm-1_per_GPa": 4.4, "kinetic_energy_and_motion": "O 85%; stretches Cu–O"}], "bulk_modulus_GPa": 213}, "structure": {"cell": {"a": 7.089}, "sites": [["Ca", "2a", 0, 0, 0], ["Cu", "6b", 0, 0.5, 0.5], ["Co", "8c", 0.25, 0.25, 0.25], ["O", "24g", 0, 0.1751, 0.3095]], "relaxed_in": "r²SCAN+U (U = 2.3 eV on Co)", "starting_structure": "a calculated one from the Materials Project"}, "ground_state": {"method": "r²SCAN+U", "program": "dft", "energy_above_hull_meV_per_atom": 47, "magnetic_order": "ferromagnetic"}, "notes_on_the_results": {"notes": ["If it's really a metal, free electrons largely hide the infrared lines.", "A separate calculation of its harmonic spectrum, by frozen waves, found no imaginary mode at its own wavevectors.", "The remaining notes are on the crystal's structure and ground state.", "One compound that might be among its lowest competing phases, Cu₅Co₁₉O₃₂ (structure by analogy, space group R3m, with 56 atoms in its primitive cell), went uncalculated, so the energy above the hull may be too low.", "In its magnetic order, a distortion strains the crystal by up to 0.2%, which is averaged out in the structure that is given.", "The ground state's Fermi level lies about 0.2 eV below a gap of about 0.5 eV, with 1 hole between them for every 20 atoms.", "The crystal comes out as a metal with its U, which suits insulators: a U favours moments, and an order of charges or orbitals that would open a gap can be missed."]}, "run_times": {"this_property": ["r²SCAN+U relaxation in a fixed cell, 6 runs (20 atoms, 500 k-points, spin-polarised): from 47 s (3 steps) to 84 s (4 steps) on 16 vCPUs (AMD EPYC), summing to 6.6 min.", "r²SCAN+U finite-difference Γ-point phonons with their ground state, 3 runs (20 atoms, 500 k-points, spin-polarised): 78 min to 1.9 h each on 16 vCPUs (AMD EPYC), summing to 4.9 h.", "Together these used 80 vCPU-hours."]}}